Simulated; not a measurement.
{"formula": "C4H14MoN2S4", "space_group": "P-1", "property": "Bader charges", "method": {"name": "r²SCAN+rVV10, with Bader's analysis of the density", "program": "our DFT code", "known_error": "In our tests on over 100 crystals, our DFT code's and VASP's mean charges of an element differed by 0.01 e in the median, and by about 0.3 e at most, in perchlorates, where our DFT code's match a calculation with all the electrons."}, "notes": ["Sites are numbered by element in the order of the structure's list, and are given only where an element's atoms differ by 0.05 e or more.", "A Bader charge is not an oxidation state: in a salt it's usually smaller, and in an alloy it also counts how the atoms share the space.", "Our own script averages the atoms' charges, and gives any maximum of the density on a bond between two like atoms of a non-metal or metalloid to those atoms.", "The remaining notes are on the crystal's structure and ground state.", "In a crystal of molecules, the gap in r²SCAN+rVV10 was typically 35 to 45% narrower than by G₀W₀ in our tests."], "values": {"mean_charges_e": {"N": -1.13, "H": 0.22, "Mo": 1.64, "C": 0.16, "S": -0.79}, "charges_of_unlike_sites_e": {"H1": 0.47, "H2": 0.47, "H3": 0.05, "H4": 0.05, "H5": 0.06, "H6": 0.47, "H7": 0.47, "H8": 0.05, "H9": 0.47, "H10": 0.47, "H11": 0.04, "H12": 0.03, "H13": 0.02, "H14": 0.03, "C1": 0.29, "C2": 0.3, "C3": 0.01, "C4": 0.02, "S1": -0.76, "S2": -0.82, "S3": -0.77, "S4": -0.81}, "mean_basin_volumes_Å3": {"N": 12.5, "H": 5.2, "Mo": 14.7, "C": 8.2, "S": 35.1}}, "structure": {"cell": {"a": 7.127, "b": 8.16, "c": 10.324, "alpha": 78.94, "beta": 81.97, "gamma": 83.27}, "sites": [["N", "2i", 0.221, 0.2186, 0.073], ["N", "2i", 0.2335, 0.758, 0.4495], ["H", "2i", 0.0932, 0.1983, 0.1329], ["H", "2i", 0.0959, 0.8098, 0.4387], ["H", "2i", 0.1674, 0.5114, 0.5226], ["H", "2i", 0.1719, 0.4772, 0.0723], ["H", "2i", 0.1961, 0.5706, 0.3469], ["H", "2i", 0.1968, 0.2161, 0.9774], ["H", "2i", 0.2585, 0.7743, 0.5423], ["H", "2i", 0.3201, 0.3631, 0.1899], ["H", "2i", 0.3199, 0.1189, 0.1003], ["H", "2i", 0.3246, 0.825, 0.3769], ["H", "2i", 0.4251, 0.6846, 0.9963], ["H", "2i", 0.4524, 0.4158, 0.6451], ["H", "2i", 0.4282, 0.4345, 0.8883], ["H", "2i", 0.469, 0.3826, 0.4068], ["Mo", "2i", 0.2231, 0.032, 0.7315], ["C", "2i", 0.2546, 0.5776, 0.4377], ["C", "2i", 0.289, 0.3789, 0.0873], ["C", "2i", 0.461, 0.5066, 0.4339], ["C", "2i", 0.4638, 0.4198, 0.99], ["S", "2i", 0.025, 0.8451, 0.1652], ["S", "2i", 0.1998, 0.7593, 0.767], ["S", "2i", 0.2356, 0.129, 0.5187], ["S", "2i", 0.4789, 0.0833, 0.808]], "relaxed_in": "r²SCAN+rVV10", "starting_structure": "a measured one from the Crystallography Open Database"}, "ground_state": {"method": "r²SCAN+rVV10", "program": "our DFT code", "energy_above_hull_meV_per_atom": 60, "magnetic_order": "none"}, "run_times": {"this_property": ["Our DFT code, r²SCAN+rVV10 single point with Bader charges (50 atoms, 72 k-points): 31 s on 16 vCPUs (AMD EPYC)."]}}